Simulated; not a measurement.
{"formula": "AgCuF3", "space_group": "C2/c", "property": "magnetic ordering temperature, exchange couplings and magnons", "method": {"name": "r²SCAN+U (U = 3 eV on Cu) fit to collinear orders' energies, with a classical Monte Carlo", "program": "The DFT code and UppASD 6.0.2", "known_error": "Our tests had too few crystals with such spins to give its error."}, "notes": ["The couplings are from the energies of collinear orders, with the relaxed crystal held. 15 runs were made, in cells of up to 40 atoms. The k-meshes have 16 to 36 points.", "The Curie–Weiss temperature is much rougher than an ordering temperature, and can have the wrong sign where couplings compete.", "With the same couplings, quantum spins S would have mean-field and Curie–Weiss temperatures (S + 1)/S times as large as these classical ones.", "With a U the couplings and magnons may still be too strong. Classical spins order too low, which can hide that in the temperature.", "The remaining notes are on the crystal's structure and ground state.", "In our tests on five chlorides and bromides, the gap in r²SCAN with a U was up to 1.5 eV too narrow. We have tested no fluoride, whose gap may be several eV too narrow.", "r²SCAN+U can choose the wrong magnetic order, or give one to a crystal that really has none.", "Where Cu is beyond divalent, the gap and the moments can be false: r²SCAN with a U gave both to LaCuO₃, whose films are paramagnetic metals (Wang et al., arXiv:2504.07369, 2025).", "With a U, an order of the d orbitals can distort a crystal far more than it really does."], "structure": {"cell": {"a": 9.428, "b": 5.765, "c": 5.698, "beta": 126.81}, "sites": [["Ag", "4e", 0, 0.2437, 0.25], ["Cu", "4c", 0.25, 0.25, 0], ["F", "4e", 0, 0.6537, 0.25], ["F", "8f", 0.1992, 0.023, 0.1787]], "relaxed_in": "r²SCAN+U (U = 3 eV on Cu)", "starting_structure": "a calculated one from the Materials Project"}, "values": {"neel_temperature_K": null}, "ground_state": {"method": "r²SCAN+U", "program": "dft", "energy_above_hull_meV_per_atom": 1, "magnetic_order": "antiferromagnetic"}, "notes_on_the_results": {"notes": ["Without a U, this fit gave KCuF₃ five times its measured temperature, so with spins on Cu none of the figures below is given as a value.", "They are fitted to E = −Σ J e·e over pairs of unit vectors, so a positive J favours parallel spins. There are 7 couplings, out to 5.7 Å, which take in those of longer bonds. Of the couplings, 1 is too small to tell from none, and taken as none. The fit misses the energies by 0.02 meV per spin, where those energies span 18 meV per spin. The spins are Cu 1.0 μB, by the orders' net moments.", "The chief couplings in meV, each with the first atom's number of such neighbours and how their spins lie: Cu–Cu −6.88 (2 at 3.77 Å, opposed), +1.04 (4 at 4.05 Å, parallel), −0.41 (2 at 5.53 Å, opposed), +0.02 (2 at 5.53 Å, opposed), −0.60 (2 at 5.55 Å, opposed), −0.03 (2 at 5.70 Å, parallel).", "All of one atom's couplings add up to: Cu +19.8 meV. In such a sum each counts as positive where it favours this order. In the model, parallel spins lie 16 meV per spin above this order, with the structure held.", "In the model this order is stable against every small turn, so no spiral, canting or other order lies lower.", "In a classical Monte Carlo (UppASD) it orders at 47 K, against 77 K in mean field. The Curie–Weiss temperature is −45 K for these classical spins.", "Magnons, by UppASD's linear spin-wave theory without anisotropy: their band is 48 meV wide, and long waves travel at 18 km/s in the fastest direction and 8.3 in the slowest.", "The remaining notes are on the crystal's structure and ground state.", "The crystal's relaxation began in space group R-3c with 10 atoms in the primitive cell, and didn't keep that symmetry."]}, "run_times": {"this_property": ["r²SCAN+U single point, 3 runs (20 atoms, 36 k-points, spin-polarised): 27 to 31 s each on 4 vCPUs (AMD EPYC), summing to 88 s.", "r²SCAN+U single point, 12 runs (spin-polarised): from 13 s (20 atoms, 36 k-points) to 32 s (40 atoms, 16 k-points) on 16 vCPUs (AMD EPYC), summing to 4.5 min.", "UppASD, classical Heisenberg Monte Carlo temperature scan with the model's ground state and spin waves (4 spins and 28 couplings per cell, supercells of some thousands of spins): 21 s on 16 vCPUs (Intel Xeon).", "Together these used 84 vCPU-minutes."]}}